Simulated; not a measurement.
{"fragment": "AlBr", "formula": "AlBr", "face": "Al₃Ti(110)", "about": "Part of a network of reactions for the thermal atomic layer deposition of Al3Ti on itself. The slab was cut from the crystal at rev-vdW-DF2's lattice (a = 3.833, c = 8.610 Å), and is 8.1 Å thick, with its lowest 57% of atoms held and Al outermost. In rev-vdW-DF2 it had the lowest surface energy of 23 endings of 9 low-index faces that aren't polar, each in its smallest cell, at chemical potentials midway between those of the film's equilibria with its two neighbouring solids. In rev-vdW-DF2's tests of this slab with Cl, CO and an adatom, a finer k-mesh than the energies' moved an energy of adsorption by up to 0.03 eV (1.9%), a wider cell (where the site was the same) by 0.007 eV (0.5%), and more held layers by 0.07 eV (4.5%), where the percentages are of those energies' mean size.", "method": "Plane-wave PAW DFT. rev-vdW-DF2 made the structures and vibrations, from starts that learned potentials proposed, and r²SCAN+rVV10, optB88-vdW and RPBE are single points on those structures. optB88-vdW is close kin to rev-vdW-DF2, so their agreement shows little, and RPBE has no dispersion, so it binds large fragments too weakly. A star marks what is adsorbed. Each fragment is alone in its cell on a clean face, where a film that grows is crowded and rough. Energies are electronic, with no zero-point energy unless they say so. The slab is Al66Ti18, with its lowest 48 atoms held, in a cell of 1.40 nm² by 25 Å, with a dipole correction. Its k-mesh is 2×2 shifted for structures and 3×3 shifted for energies, which are extrapolated from a Gaussian smearing of 0.2 eV. Each energy had a search for lower electronic states. rev-vdW-DF2's also tested for a magnet, and the other methods have spin only where it found one. Free molecules and solids were relaxed in rev-vdW-DF2 too, in cells and meshes of their own, and each method has one cutoff for them and the slab. Atoms count as bonded within 1.22 times the sum of their covalent radii plus 0.1 Å, and hollows of different stacking aren't told apart. Wavenumbers are with the slab held still, so by the reduced mass the stretch of a bond to one of its atoms is too low, by up to about half where that atom is much the lighter.", "search": "The learned potential PET-MAD relaxed 40 starts, which were made by docking it at random sites. It then tried 16 changes to the lowest. Another learned potential relaxed 48 more starts. DFT relaxed 5 of the proposed structures.", "known_errors": ["Against 9 binding energies of H, O and small molecules on Ru, Rh and Ir, derived from measurements, the mean absolute error was 0.33 eV (29% of the mean size) in rev-vdW-DF2, 0.49 (43%) in r²SCAN+rVV10, 0.33 (29%) in optB88-vdW and 0.29 (25%) in RPBE. In rev-vdW-DF2, all of them were too strong. RPBE's error is mostly that of NH₃ and two alkanes, which it binds too weakly or not at all. In rev-vdW-DF2, 7 differences between them of over 0.2 eV (0.61 on average) were 25% off, and 100% had the right sign. So rev-vdW-DF2 missed our pass mark (0.2 eV and 25%, with differences under 50% off and 85% right in sign). Trends between faces are barely tested. No measured case had a halogen, a precursor or a large ligand, or was on Mo or a compound.", "In all 26 whole reactions that were checked against tabulated enthalpies (of metal halides, carbonyls and RuO₄), all four methods put the way from the gaseous precursor to the film too far uphill, by a mean 1.6 to 1.9 eV a molecule (47% to 57% of the mean size). Their spread doesn't show this error, and how it's shared among the steps is unknown.", "A random 75 early fragments were searched again, about three times as hard and from another seed. In rev-vdW-DF2 that found a state over 0.1 eV lower (3% of a mean formation energy) in 6 of them, by at most 0.8 eV. The larger ones among them had had about 50 to 65 starts on PET-MAD, where later ones have 112."], "first_starts_that_became_something_else_on_PET-MAD": {"Al* + Br*": 2}, "adsorption_energy_eV": {"reaction": "AlBr(g) → AlBr*", "rev-vdW-DF2": -2.11, "r²SCAN+rVV10": -2.55, "optB88-vdW": -2.02, "RPBE": -1.79, "range": "0.76 eV, 36% of their mean size (0.53 eV without RPBE)", "signs": "agree"}, "formation_energy_eV": {"reaction": "Al(solid) + HBr(g) → AlBr* + 0.5 H2(g)", "rev-vdW-DF2": -1.73, "r²SCAN+rVV10": -1.8, "optB88-vdW": -1.83, "RPBE": -1.48, "range": "0.35 eV, 20% of their mean size (0.10 eV without RPBE)", "signs": "agree"}, "desorption": {"about": "Whole, by detailed balance with an ideal gas, assuming that every collision sticks with no barrier, on 15 sites a nm². It may react sooner. The adsorbate's atoms vibrate harmonically on a rigid slab, with imaginary modes and those under 50 cm⁻¹ raised to that, which understates the entropy of what is loosely bound.", "°C": [200, 300, 400], "rev-vdW-DF2_zero_point_change_on_adsorbing_eV": 0.04, "free_energy_of_adsorption_at_10_Pa_eV": {"rev-vdW-DF2": [-0.91, -0.68, -0.44], "r²SCAN+rVV10": [-1.36, -1.12, -0.88], "optB88-vdW": [-0.83, -0.59, -0.35], "RPBE": [-0.6, -0.36, -0.13]}, "log10_rate_constant_per_s": {"rev-vdW-DF2": [-5.8, -2.1, 0.5], "r²SCAN+rVV10": [-10.6, -6.0, -2.8], "optB88-vdW": [-4.9, -1.3, 1.2], "RPBE": [-2.5, 0.7, 2.9], "range": [8.1, 6.7, 5.7], "range_without_RPBE": [5.7, 4.7, 4.0]}}, "in_rev-vdW-DF2": {"bonded": "Al to 4 Al and 1 Ti", "bonds_to_the_slab_Å": {"Al1–Ti(s)": [2.53], "Al1–Al(s)": [2.91, 2.91, 2.91, 2.92]}, "own_bonds_Å": {"Al1–Br2": 2.28}, "bader_charge_e": -0.25, "bader_charges_e": {"Al1": 0.52, "Br2": -0.77}, "work_function_eV": {"clean": 4.3, "with_it": 4.53}, "d_band_centre_of_the_bonded_atoms_when_clean_eV": 1.23, "largest_move_of_a_slab_atom_Å": 0.08, "wavenumbers_cm-1": "17 27 108 117 156 450", "poses_and_their_eV_above_it_on_the_structures_mesh": [["Al to 4 Al and 1 Ti", 0.0], ["Al to 3 Al and 1 Ti", 0.18]], "structure_Å": "Al1 0.00 0.00 1.26; Br2 0.01 0.00 3.54; Ti(s) -0.01 0.00 -1.27; Al(s) -1.41 -2.21 -0.02; Al(s) 1.39 2.21 -0.02; Al(s) 1.39 -2.21 -0.02; Al(s) -1.41 2.21 -0.02"}, "run_times": ["a search for a fragment's poses with the learned potential PET-MAD (86 atoms): 139 s on 16 vCPUs (Intel Xeon).", "relaxations with a learned potential, and not DFT (86 atoms): 5 s on one shared H100.", "rev-vdW-DF2 relaxation of a slab, 6 runs (84 to 86 atoms): 22 to 390 s each on 16 vCPUs (AMD EPYC, Intel Xeon).", "rev-vdW-DF2 single point on a slab, with a search for lower electronic states, 3 runs (84 to 86 atoms): 16 to 228 s each on 16 vCPUs (AMD EPYC).", "r²SCAN+rVV10 single point on a slab, with a search for lower electronic states, 2 runs (84 to 86 atoms): 87 to 112 s each on 16 vCPUs (AMD EPYC).", "optB88-vdW single point on a slab, with a search for lower electronic states, 2 runs (84 to 86 atoms): 23 to 29 s each on 16 vCPUs (AMD EPYC).", "RPBE single point on a slab, with a search for lower electronic states, 2 runs (84 to 86 atoms): 21 to 130 s each on 16 vCPUs (AMD EPYC, Intel Xeon).", "rev-vdW-DF2 force constants of an adsorbate by finite differences in the DFT code (86 atoms): 112 s on 16 vCPUs (AMD EPYC)."]}